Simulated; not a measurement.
{"formula": "LiPd2Sn", "space_group": "Fm-3m", "property": "Bader charges", "method": {"name": "r²SCAN, with Bader's analysis of the density", "program": "our DFT code", "known_error": "In our tests on over 100 crystals, our DFT code's and VASP's mean charges of an element differed by 0.01 e in the median, and by about 0.3 e at most, in perchlorates, where our DFT code's match a calculation with all the electrons."}, "notes": ["A Bader charge is not an oxidation state: in a salt it's usually smaller, and in an alloy it also counts how the atoms share the space.", "Our own script averages the atoms' charges, and gives any maximum of the density on a bond between two like atoms of a non-metal or metalloid to those atoms.", "Electrons between the atoms, as in an electride, count as an atom's unless the density has a maximum there.", "The values leave out spin–orbit coupling."], "values": {"mean_charges_e": {"Li": 0.86, "Pd": -0.69, "Sn": 0.52}, "mean_basin_volumes_Å3": {"Li": 3.3, "Pd": 20.5, "Sn": 18.0}}, "structure": {"cell": {"a": 6.293}, "sites": [["Li", "4a", 0, 0, 0], ["Pd", "8c", 0.25, 0.25, 0.25], ["Sn", "4b", 0.5, 0.5, 0.5]], "relaxed_in": "r²SCAN", "starting_structure": "a measured one from the Crystallography Open Database"}, "ground_state": {"method": "r²SCAN", "program": "our DFT code", "energy_above_hull_meV_per_atom": 0, "magnetic_order": "none"}, "run_times": {"this_property": ["Our DFT code, r²SCAN single point with Bader charges (4 atoms, 15×15×15 k-mesh): 8 s on 4 vCPUs (AMD EPYC)."]}}